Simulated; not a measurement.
{"material": "amorphous SiO₂/largely crystalline HfO₂ with an oxide layer of 50% Mo and 50% Ti", "family": "dipole layers between amorphous silica and largely crystalline hafnia", "design": {"dopant": "Mo", "codopant": "Ti", "share": 50}, "added_cations_1e14_per_cm2": {"Mo": 3.63, "Ti": 3.63}, "method": "Learned potentials made this structure. NEP89 quenched the two films, and PET-MAD relaxed them, and then, with every mass set to 25 u, melted the middle of the stack at 5000 K, held it at 3200 K for 4.5 ps, cooled it to 1400 K in 9 ps and then to 100 K, and relaxed it. r²SCAN at 500 eV (PAW, Γ point, dipole correction) then relaxed it for up to 12 steps, towards 0.12 eV/Å. Atoms tagged 0 stayed where the potentials put them, and those tagged 2 moved as one body. The undoped stacks' and crystalline oxides' values were calculated beforehand in the DFT code, with the same PAW files. A threshold shift is the vacuum step of a blank, which is the same stack with a layer of HfO₂, less this stack's.", "check_against_measurements": "This method missed its check: for six elements, differences between mean shifts were 0.32 V off, where 0.25 was allowed and predicting no change gives 0.44. That supports a large change's direction, and not its size. The other quantities are unchecked. No measured shift was compared for Mo. Measured with Ti alone, in other stacks: about +0.25 V for 1 nm of its oxide (Maeng et al., Applied Physics Letters 96, 082905, 2010).", "limits": "There is no silicon channel, gate metal or fixed charge, and the layer was put at the interface by hand. The potentials have no explicit long-range electrostatics. PET-MAD's energies favour large dipoles more than r²SCAN's do, so it probably exaggerates differences between layers. The slab's free faces can set its gap. The melt's height is fixed by an assumed volume for each oxide, which the added thickness mostly repeats.", "note": "This is one small glass. Its step scatters from glass to glass by 0.6 to 1.2 V, depending on the layer, so only the mean of many is a prediction. A state's shares are as the DFT code divides it among the atoms, and another division would give other shares.", "zero_of_the_shifts": "The blank only adds HfO₂ to HfO₂, which should shift nothing, yet its vacuum step lies 0.26 ± 0.05 V from that of the stack with no layer, for an unknown cause. So the zero of these shifts is unsure by about that much, and those from the blank were mostly more negative than the measured ones.", "threshold_shift_of_all_cells_V": {"mean": -0.268, "standard_error": 0.067, "cells": 127, "mean_from_the_stack_with_no_layer": -0.002}, "r2SCAN": {"vacuum_step_hafnia_less_silica_eV": -0.267, "slab_gap_eV": 2.225, "highest_filled_state_shares": {"O": 0.95, "Si": 0.0, "Hf": 0.04, "Ti": 0.0, "Mo": 0.0}, "lowest_empty_state_shares": {"O": 0.37, "Si": 0.01, "Hf": 0.01, "Ti": 0.13, "Mo": 0.47}, "threshold_shift_V": -1.341, "largest_force_left_eV_per_angstrom": 0.101, "dopants": {"Mo": {"effective_coordination_number": 4.41, "oxygen_bond_angstrom": 1.824, "share_of_its_oxygens_on_Si": 0.11, "share_of_its_oxygens_on_Hf": 0.63}, "Ti": {"effective_coordination_number": 4.26, "oxygen_bond_angstrom": 1.874, "share_of_its_oxygens_on_Si": 0.35, "share_of_its_oxygens_on_Hf": 0.35}}, "Si_O_Si_bridges": 42, "oxygens_on_one_Si": 12, "O_O_bonds": 0}, "structure_from_the_learned_potentials": {"cell_angstrom": [10.5, 10.5, 30.0], "elements": "O O O Si O Si O Si O O O Si Si O Si O Si O O Si O O O Si Si O O O Si Si O Si O Si O Si O Si O Si O O Si O Si O O O O Si O O O O O O O O O O Si O Si O Si O O O O O Si O Hf Hf O Hf O O O O O O Hf O Hf Hf O Hf O Hf O O O O O Hf Hf Hf O O Hf O Hf O O O O Hf Hf O O O Hf O O O Hf O O Hf O O O Hf O O O O O O Hf O Hf O O O Hf O O Hf O O Hf O O O O O Ti O Mo O Ti O O O O O Mo O O Ti O O O O O Mo Ti O O Mo", "tags": "1110100110100011111010010000001110010101011001001011010100111100100011102221121221221211112211121112121211212121221211222122212121112122121212211111111111111111111111111111", "positions_angstrom": [[7.68, 7.42, 11.763], [10.021, 5.744, 15.07], [4.572, 0.355, 9.908], [3.048, 6.274, 8.562], [5.937, 6.259, 10.086], [3.704, 4.766, 6.097], [3.866, 1.414, 7.607], [2.737, 9.474, 11.691], [9.01, 9.964, 11.91], [5.513, 8.206, 5.482], [6.44, 4.85, 12.093], [8.765, 9.824, 6.415], [5.03, 0.634, 8.424], [2.208, 0.648, 5.658], [1.118, 7.249, 12.964], [4.358, 9.316, 11.803], [5.666, 7.455, 9.073], [6.61, 0.307, 11.583], [8.419, 1.411, 9.987], [8.962, 6.721, 6.606], [2.849, 5.608, 10.026], [8.94, 5.704, 7.886], [10.147, 10.12, 5.57], [3.379, 5.156, 13.438], [7.987, 1.631, 8.401], [7.657, 6.452, 5.635], [0.04, 3.918, 9.043], [5.44, 9.821, 7.532], [5.764, 9.775, 5.925], [8.961, 4.293, 8.682], [10.361, 7.213, 11.979], [5.504, 9.915, 10.845], [0.582, 1.23, 9.374], [3.611, 1.467, 6.007], [2.461, 5.691, 5.494], [8.67, 4.908, 14.548], [8.666, 0.412, 7.604], [9.826, 2.911, 12.762], [1.766, 6.825, 7.74], [0.772, 10.097, 9.255], [6.324, 6.992, 7.679], [7.807, 4.368, 9.858], [3.456, 4.158, 10.518], [6.371, 1.542, 8.474], [6.106, 6.777, 6.074], [0.209, 2.897, 11.419], [8.414, 3.063, 7.752], [5.112, 5.533, 5.671], [2.034, 9.784, 10.284], [1.471, 6.856, 6.132], [6.184, 8.791, 9.869], [10.068, 9.084, 9.698], [4.819, 0.511, 5.33], [3.459, 4.211, 12.135], [8.879, 8.308, 7.011], [5.015, 3.865, 10.072], [3.632, 4.993, 7.717], [3.628, 3.132, 5.684], [1.775, 5.801, 13.377], [9.181, 4.369, 13.084], [8.164, 0.79, 11.478], [7.431, 5.89, 14.33], [1.202, 9.896, 6.077], [1.726, 8.403, 5.597], [6.345, 4.748, 10.496], [1.096, 9.805, 7.681], [4.09, 7.516, 8.76], [7.354, 10.024, 5.598], [8.584, 1.884, 12.586], [2.409, 3.038, 9.98], [0.807, 2.744, 9.931], [10.402, 6.494, 5.864], [4.109, 9.425, 24.236], [9.366, 9.42, 24.248], [5.256, 0.672, 24.67], [3.022, 2.486, 20.532], [1.08, 3.86, 16.828], [0.33, 2.42, 22.851], [9.275, 3.036, 18.586], [5.582, 5.924, 22.851], [5.252, 4.174, 24.665], [1.623, 2.674, 19.005], [4.105, 5.921, 24.235], [8.112, 2.42, 22.665], [2.694, 2.684, 17.349], [1.447, 0.672, 23.133], [3.643, 9.21, 15.066], [7.932, 9.383, 17.22], [8.432, 7.545, 16.229], [5.495, 7.844, 19.606], [0.333, 9.422, 22.853], [8.107, 5.923, 22.664], [4.208, 0.827, 21.006], [9.466, 4.124, 20.84], [6.894, 2.054, 18.951], [1.442, 7.67, 23.129], [3.127, 5.885, 20.562], [5.471, 0.657, 19.511], [6.9, 0.635, 21.061], [2.816, 0.676, 24.609], [8.053, 5.761, 20.525], [0.009, 7.666, 24.663], [0.274, 4.299, 19.366], [5.252, 7.672, 24.666], [6.198, 8.225, 13.889], [6.967, 4.159, 20.989], [8.07, 0.672, 24.626], [8.412, 9.57, 20.544], [4.106, 2.421, 24.238], [7.856, 0.757, 16.7], [2.855, 5.918, 22.646], [9.37, 0.754, 20.443], [1.443, 4.17, 23.131], [2.861, 9.433, 22.648], [4.699, 1.121, 14.201], [5.587, 9.425, 22.856], [8.244, 2.412, 20.498], [6.052, 8.864, 16.596], [2.812, 4.173, 24.604], [9.364, 2.417, 24.248], [0.327, 5.919, 22.848], [1.372, 9.085, 19.063], [8.067, 7.672, 24.621], [6.697, 4.172, 23.147], [0.009, 4.169, 24.666], [9.818, 7.92, 20.914], [2.859, 2.42, 22.647], [6.844, 9.548, 19.041], [2.813, 7.674, 24.598], [1.76, 0.546, 20.954], [7.929, 2.634, 17.223], [9.237, 8.794, 18.736], [9.361, 5.918, 24.247], [5.283, 6.325, 16.216], [8.066, 4.171, 24.621], [8.116, 9.43, 22.665], [1.009, 4.292, 14.958], [0.013, 0.669, 24.668], [4.087, 4.156, 20.302], [6.701, 0.673, 23.15], [3.805, 4.321, 17.421], [5.586, 2.422, 22.857], [6.696, 7.673, 23.148], [7.106, 7.665, 20.953], [4.147, 6.518, 18.741], [9.538, 6.023, 19.112], [0.369, 2.703, 13.996], [6.587, 6.136, 18.903], [6.51, 6.524, 12.92], [1.636, 4.182, 21.018], [5.267, 5.344, 17.663], [4.388, 7.431, 21.104], [9.163, 8.327, 11.194], [9.943, 9.548, 16.182], [2.363, 0.116, 12.856], [2.291, 8.045, 12.247], [4.21, 9.455, 19.327], [2.462, 1.291, 15.807], [10.16, 7.841, 15.894], [4.524, 6.276, 13.558], [4.01, 1.804, 18.6], [5.21, 8.038, 15.27], [0.598, 7.326, 17.255], [1.834, 7.808, 21.003], [0.707, 8.015, 14.332], [8.486, 3.688, 15.574], [6.424, 4.05, 17.298], [0.376, 7.688, 19.467], [2.799, 9.623, 20.678], [1.466, 6.076, 19.299], [3.014, 4.228, 14.727], [3.246, 0.349, 14.489]]}, "structure_after_r2SCAN": {"cell_angstrom": [10.5, 10.5, 30.0], "elements": "O O O Si O Si O Si O O O Si Si O Si O Si O O Si O O O Si Si O O O Si Si O Si O Si O Si O Si O Si O O Si O Si O O O O Si O O O O O O O O O O Si O Si O Si O O O O O Si O Hf Hf O Hf O O O O O O Hf O Hf Hf O Hf O Hf O O O O O Hf Hf Hf O O Hf O Hf O O O O Hf Hf O O O Hf O O O Hf O O Hf O O O Hf O O O O O O Hf O Hf O O O Hf O O Hf O O Hf O O O O O Ti O Mo O Ti O O O O O Mo O O Ti O O O O O Mo Ti O O Mo", "tags": "1110100110100011111010010000001110010101011001001011010100111100100011102221121221221211112211121112121211212121221211222122212121112122121212211111111111111111111111111111", "positions_angstrom": [[7.778, 7.383, 11.68], [10.174, 5.798, 15.154], [4.599, 0.361, 9.915], [3.048, 6.274, 8.562], [5.936, 6.253, 10.099], [3.704, 4.766, 6.097], [3.866, 1.414, 7.607], [2.787, 9.502, 11.715], [9.047, 9.989, 11.91], [5.513, 8.206, 5.482], [6.545, 4.812, 12.079], [8.765, 9.824, 6.415], [5.03, 0.634, 8.424], [2.208, 0.648, 5.658], [1.24, 7.289, 13.1], [4.406, 9.322, 11.812], [5.668, 7.448, 9.08], [6.645, 0.316, 11.575], [8.435, 1.421, 9.982], [8.962, 6.721, 6.606], [2.852, 5.603, 10.019], [8.94, 5.704, 7.886], [10.147, 10.12, 5.57], [3.481, 5.118, 13.42], [7.987, 1.631, 8.401], [7.657, 6.452, 5.635], [0.04, 3.918, 9.043], [5.44, 9.821, 7.532], [5.764, 9.775, 5.925], [8.961, 4.293, 8.682], [10.392, 7.276, 12.234], [5.539, 9.917, 10.846], [0.602, 1.223, 9.361], [3.611, 1.467, 6.007], [2.461, 5.691, 5.494], [8.839, 4.951, 14.648], [8.666, 0.412, 7.604], [9.947, 2.824, 12.799], [1.766, 6.825, 7.74], [0.826, 10.094, 9.27], [6.324, 6.992, 7.679], [7.817, 4.372, 9.846], [3.473, 4.152, 10.492], [6.371, 1.542, 8.474], [6.106, 6.777, 6.074], [0.243, 2.876, 11.402], [8.414, 3.063, 7.752], [5.112, 5.533, 5.671], [2.101, 9.82, 10.292], [1.471, 6.856, 6.132], [6.191, 8.786, 9.861], [10.164, 9.052, 9.748], [4.819, 0.511, 5.33], [3.489, 4.186, 12.1], [8.879, 8.308, 7.011], [5.034, 3.866, 10.05], [3.632, 4.993, 7.717], [3.628, 3.132, 5.684], [1.902, 5.816, 13.391], [9.493, 4.337, 13.248], [8.194, 0.808, 11.479], [7.595, 5.892, 14.303], [1.202, 9.896, 6.077], [1.726, 8.403, 5.597], [6.362, 4.741, 10.493], [1.096, 9.805, 7.681], [4.09, 7.516, 8.76], [7.354, 10.024, 5.598], [8.619, 1.916, 12.581], [2.427, 3.037, 9.94], [0.825, 2.739, 9.914], [10.402, 6.494, 5.864], [4.162, 9.488, 24.336], [9.419, 9.484, 24.348], [5.309, 0.736, 24.77], [3.082, 2.556, 20.613], [1.197, 3.765, 16.673], [0.382, 2.484, 22.951], [9.358, 3.127, 18.708], [5.634, 5.987, 22.951], [5.305, 4.238, 24.765], [1.72, 2.842, 19.045], [4.158, 5.985, 24.335], [8.165, 2.484, 22.765], [2.782, 2.732, 17.391], [1.5, 0.736, 23.233], [3.807, 9.211, 15.047], [8.104, 9.456, 17.292], [8.572, 7.576, 16.335], [5.558, 7.89, 19.701], [0.385, 9.485, 22.952], [8.16, 5.987, 22.764], [4.258, 0.886, 21.082], [9.518, 4.178, 20.995], [6.96, 2.126, 19.023], [1.495, 7.734, 23.229], [3.205, 5.935, 20.669], [5.533, 0.715, 19.587], [6.942, 0.694, 21.14], [2.869, 0.74, 24.708], [8.109, 5.831, 20.638], [0.062, 7.73, 24.763], [0.32, 4.387, 19.544], [5.304, 7.736, 24.766], [6.315, 8.185, 13.808], [7.024, 4.229, 21.076], [8.123, 0.736, 24.726], [8.471, 9.626, 20.637], [4.159, 2.485, 24.338], [8.054, 0.838, 16.813], [2.908, 5.982, 22.746], [9.416, 0.816, 20.545], [1.496, 4.234, 23.23], [2.914, 9.496, 22.748], [4.808, 1.122, 14.111], [5.64, 9.488, 22.956], [8.289, 2.47, 20.603], [6.263, 9.028, 16.489], [2.865, 4.237, 24.704], [9.417, 2.481, 24.347], [0.38, 5.982, 22.947], [1.469, 9.16, 19.154], [8.119, 7.736, 24.721], [6.75, 4.236, 23.247], [0.062, 4.232, 24.765], [9.883, 7.984, 21.027], [2.912, 2.483, 22.747], [6.922, 9.601, 19.071], [2.866, 7.738, 24.698], [1.807, 0.622, 21.039], [8.039, 2.713, 17.339], [9.347, 8.873, 18.848], [9.414, 5.982, 24.346], [5.36, 6.457, 16.273], [8.119, 4.235, 24.721], [8.169, 9.493, 22.765], [1.082, 4.208, 14.837], [0.066, 0.733, 24.768], [4.163, 4.21, 20.436], [6.754, 0.737, 23.25], [3.91, 4.373, 17.439], [5.639, 2.486, 22.957], [6.749, 7.737, 23.248], [7.162, 7.736, 21.038], [4.228, 6.547, 18.821], [9.602, 6.084, 19.255], [0.53, 2.497, 13.96], [6.662, 6.188, 18.968], [6.619, 6.49, 12.912], [1.705, 4.235, 21.129], [5.354, 5.42, 17.707], [4.452, 7.483, 21.19], [9.265, 8.321, 11.267], [10.088, 9.572, 16.266], [2.427, 0.13, 12.881], [2.334, 8.068, 12.245], [4.289, 9.502, 19.426], [2.68, 1.26, 15.868], [10.31, 7.85, 16.017], [4.666, 6.192, 13.514], [4.075, 1.86, 18.683], [5.398, 8.112, 15.278], [0.693, 7.36, 17.421], [1.879, 7.877, 21.104], [0.979, 8.018, 14.518], [8.626, 3.74, 15.667], [6.528, 4.15, 17.314], [0.469, 7.772, 19.587], [2.859, 9.708, 20.767], [1.543, 6.138, 19.424], [3.104, 4.151, 14.668], [3.374, 0.352, 14.491]]}, "run_times": ["melt and quench of 2 cells with the learned potential PET-MAD, 64 runs (172 atoms): 2,129 to 6,232 s each on 4 vCPUs (AMD EPYC, Intel Xeon).", "r²SCAN relaxation, 128 runs (172 atoms): 163 to 1,168 s each on 16 vCPUs (AMD EPYC, Intel Xeon).", "HSE06 single point, 4 runs (172 atoms): 788 to 1,011 s each on 16 vCPUs (AMD EPYC)."]}